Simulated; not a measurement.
{"formula": "Ti8Ir2Ga", "space_group": "C2/m", "property": "Bader charges", "method": {"name": "r²SCAN, with Bader's analysis of the density", "program": "our DFT code", "known_error": "In our tests on over 100 crystals, our DFT code's and VASP's mean charges of an element differed by 0.01 e in the median, and by about 0.3 e at most, in perchlorates, where our DFT code's match a calculation with all the electrons."}, "notes": ["Sites are numbered by element in the order of the structure's list, and are given only where an element's atoms differ by 0.05 e or more.", "A Bader charge is not an oxidation state: in a salt it's usually smaller, and in an alloy it also counts how the atoms share the space.", "Our own script averages the atoms' charges, and gives any maximum of the density on a bond between two like atoms of a non-metal or metalloid to those atoms.", "Electrons between the atoms, as in an electride, count as an atom's unless the density has a maximum there.", "The values leave out spin–orbit coupling.", "The remaining notes are on the crystal's structure and ground state.", "r²SCAN can give a metal moments that are too large, or that the real one lacks, and can choose the wrong order."], "structure": {"cell": {"a": 13.23, "b": 4.389, "c": 6.934, "beta": 119.93}, "sites": [["Ti", "4i", 0.0937, 0, 0.4576], ["Ti", "4i", 0.1854, 0, 0.9265], ["Ti", "4i", 0.3593, 0, 0.8074], ["Ti", "4i", 0.445, 0, 0.2725], ["Ir", "4i", 0.2729, 0, 0.3663], ["Ga", "2a", 0, 0, 0]], "relaxed_in": "r²SCAN", "starting_structure": "a calculated one from the Alexandria database"}, "values": {"mean_charges_e": {"Ti": 0.77, "Ir": -2.35, "Ga": -1.46}, "charges_of_unlike_sites_e": {"Ti1": 0.86, "Ti2": 0.71, "Ti3": 1.02, "Ti4": 0.5}, "mean_basin_volumes_Å3": {"Ti": 12.7, "Ir": 25.3, "Ga": 21.9}}, "ground_state": {"method": "r²SCAN", "program": "our DFT code", "energy_above_hull_meV_per_atom": 57, "magnetic_order": "antiferromagnetic"}, "run_times": {"this_property": ["Our DFT code, r²SCAN single point with Bader charges (22 atoms, 288 k-points, spin-polarised): 93 s on 16 vCPUs (AMD EPYC)."]}}